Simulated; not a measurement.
{"formula": "Zr6RhAu5", "space_group": "C2/m", "property": "Bader charges", "method": {"name": "r²SCAN, with Bader's analysis of the density", "program": "our DFT code", "known_error": "In our tests on over 100 crystals, our DFT code's and VASP's mean charges of an element differed by 0.01 e in the median, and by about 0.3 e at most, in perchlorates, where our DFT code's match a calculation with all the electrons."}, "notes": ["Sites are numbered by element in the order of the structure's list, and are given only where an element's atoms differ by 0.05 e or more.", "A Bader charge is not an oxidation state: in a salt it's usually smaller, and in an alloy it also counts how the atoms share the space.", "Our own script averages the atoms' charges, and gives any maximum of the density on a bond between two like atoms of a non-metal or metalloid to those atoms.", "Electrons between the atoms, as in an electride, count as an atom's unless the density has a maximum there.", "The values leave out spin–orbit coupling."], "caution": "The crystal's structure or ground state is in some doubt; see the notes after the results.", "structure": {"cell": {"a": 14.618, "b": 6.508, "c": 5.049, "beta": 104.53}, "sites": [["Zr", "4g", 0, 0.2452, 0], ["Zr", "8j", 0.1608, 0.2441, 0.7179], ["Rh", "2c", 0, 0, 0.5], ["Au", "2d", 0, 0.5, 0.5], ["Au", "4i", 0.1703, 0, 0.2489], ["Au", "4i", 0.3306, 0, 0.7504]], "relaxed_in": "r²SCAN", "starting_structure": "a calculated one from the Alexandria database"}, "values": {"mean_charges_e": {"Zr": 1.51, "Rh": -1.53, "Au": -1.5}, "charges_of_unlike_sites_e": {"Zr1": 1.41, "Zr2": 1.56, "Au1": -1.61, "Au2": -1.51, "Au3": -1.44}, "mean_basin_volumes_Å3": {"Zr": 14.7, "Rh": 22.7, "Au": 24.4}}, "ground_state": {"method": "r²SCAN", "program": "our DFT code", "energy_above_hull_meV_per_atom": 77, "magnetic_order": "antiferromagnetic"}, "notes_on_the_results": {"notes": ["The remaining notes are on the crystal's structure and ground state.", "The crystal's relaxation began in space group Immm with 12 atoms in the primitive cell, and didn't keep that symmetry.", "DFT often gives a metal weak moments that the real one lacks, so this one's may not be real.", "Against the structure on which the magnetic orders were first compared, the lowest one's relaxation strains the crystal by up to 5.0% and shifts atoms by up to 0.40 Å."]}, "run_times": {"this_property": ["Our DFT code, r²SCAN single point with Bader charges (24 atoms, 200 k-points, spin-polarised): 4.8 min on 16 vCPUs (Intel Xeon)."]}}